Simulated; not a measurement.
{"property": "capture of carriers at a defect's level", "host": "rock-salt MgO", "formula": "MgO", "space_group": "Fm-3m", "defect": "C on a site of O", "symbol": "C_O", "level": "(+1/0)", "series": ["Capture at the levels of C_O in rock-salt MgO", "Capture at the (+1/0) level of C_O in rock-salt MgO, alone and with a neighbouring defect", "Capture at the (+1/0) level of defects on a site of O in rock-salt MgO", "Capture at the (+1/0) level of C on an anion's site, in several hosts"], "method": "Every value is calculated by DFT, and not measured, in our plane-wave PAW DFT code. Each is under its method's name: the screened hybrid HSE06; DD-r²SCAN, which is r²SCAN with a share of 1/ε∞ = 0.333 of unscreened exact exchange; the middle-range hybrid HISS; or plain r²SCAN, whose gap is too narrow. The cell has 160 sites, on r²SCAN's lattice, with one mean-value k-point and smooth cutoffs centred on 510 eV (HSE06 and HISS) and 540 eV (DD-r²SCAN and r²SCAN). Each charge's start came from a search of many sites, shapes and spins in r²SCAN and HSE06. HSE06 relaxed those starts. To find two states that a downhill path joins, one charge's structure is then given the other charge and relaxed. Each method relaxed both states at those spins, and followed each along the line through the minima, with closed shells kept unpolarised. Lower electronic states were searched for at both minima's structures, and not at the other points. The points take a looser SCF tolerance than the default, which moved a test's energy by under 0.2 meV. Where the carrier leaves its orbital on the defect, the difference of the two curves is extended as a straight line. Levels have Kumagai and Oba's correction (Phys. Rev. B 89, 195205), and count from that method's own band edges. The ions beyond the cell are added, as a second vibration that a point charge displaces, to the relaxation energies, Huang–Rhys factors, light, barriers and cross-sections. Cross-sections follow Alkauskas, Yan and Van de Walle (Phys. Rev. B 90, 075202), on each method's anharmonic curves. All take HSE06's electron–phonon coupling with the bands within 26 meV of the edge, uncorrected for the cell's charge, and a point charge's Sommerfeld factor at HSE06's harmonic mean mass. That analysis is by our own code. There is no spin–orbit coupling, dispersion term, vibrational entropy or narrowing of the gap by vibrations.", "lab_check": {"result": "This kind missed most of the marks that were set before it was compared with measurements. Only its levels passed. The figures are HSE06's, mostly for Si, Ge and GaN, and no gate oxide or silicon nitride was checked.", "levels": "Passed in HSE06 and DD-r²SCAN, and missed in the other two. 55 of 57 were found, and missed by 0.13 eV on average (10% of the gap), and by up to 0.67. DD-r²SCAN's missed by 0.13, HISS's by 0.18 and r²SCAN's by 0.28. Differences within a host missed by 0.14 eV, which is 90% of their mean size, though those over 0.2 eV had the right sign in 93% of pairs. The only three in oxides (Ga₂O₃ and ZnO) were all about 0.4 eV too shallow (34 to 71% of their depth). HSE06's gaps of GaN and AlN are 8% too narrow, and the other hybrids' 5 to 16% too wide. Oxides' gaps may be further off.", "relaxation_energies": "Missed. 20 were too large by 0.17 eV on average (53% of the measured mean), as an offset and not a factor, and the other hybrids' were larger still. In GaN about 0.07 eV of that comes from how the measured ones are defined. Changes within a host were good to 28%, and those over 0.1 eV had the right sign in 96% of pairs. Ten phonon energies were 37% too low, largely as they leave out the ions beyond the cell.", "light": "Missed. All 16 energies were too low, by 0.45 eV on average (17%; DD-r²SCAN's missed by 12% and HISS's by 11%) and by up to 1.3 in ZnO, though changes over 0.2 eV within a host all had the right sign. Ten widths in GaN were within 11% on average, but their order was unreliable.", "cross_sections": "Missed badly. 30 of 44 got a value. The 16 that release under three times their relaxation energy were off by a median factor of 10, and by up to 10⁵. The other 14 were off by a median factor of about 6,000, and by up to 10¹⁰ or more, nearly all too low, as were all 7 at attractive centres.", "barriers": "Missed. The cross-sections' own had a value for only 11, which missed by 0.02 eV on average, or as much as their size. Of the 16 classical barriers on the curves, 8 were under 0.1 eV, and the rest were 0.12 to 2.3 eV. So a high barrier or a small cross-section here doesn't show that the real capture is slow."}, "known_error": "A random sample, of 69 levels of 25 defects, was repeated in HSE06 in a cell about twice as large, at one k-point. In gaps over 2 eV the levels moved by 0.3% of the gap on average, the relaxation energies by 1.5% of their mean and the barriers by 5% of theirs. In narrower gaps those were 1.3%, 7% and 27%, the last mostly in a few cases. Cross-sections typically moved under twofold, but at worst by over 10⁵ (in Ge). By the later, fuller set of those repeats, about one in nine distances between the minima, and one in seven Huang–Rhys factors, moved by 10% or more. Searching 26 crossings in all coordinates changed their barriers by about 20% of their mean, and lowered 5 by over 0.1 eV. In a small cell, VASP's HSE06 repeated 172 sums of the two relaxation energies to 0.3% of their mean in the wider gaps, and to 0.5% in the narrower. In one more it ended in another electronic state, and was 55% higher. A barrier that rests on an extended curve is rough. Searching 47 defects again, with three times the random moves, found a state that was over 0.1 eV lower at 5 of their 154 stable charges (3%), all in oxides.", "definitions": "Q is the mass-weighted distance along the straight line from the higher charge's minimum (x = 0) to the lower's (x = 1). A charge's relaxation energy is its energy at the other's structure above its own minimum. Its phonon energy is from the cell's curvature along Q about that minimum, and its Huang–Rhys factor counts the phonons in its relaxation. A barrier on the curves is the least classical energy at which the two states meet, with the carrier at its band's edge. Tunnelling or a crossing off the line can make a real activation energy far lower, and a repulsive centre's field adds to it. Marcus's is (released − λ)²/4λ, for the mean relaxation energy λ, where the two are within twofold. A capture is inverted if it releases more than the final charge's relaxation energy. Light's energies are vertical ones, between the level and that band's edge. They're given where they lie in the gap and both charges keep the carrier on the defect, and don't show that it glows. A width is at half height, for a Gaussian. It takes one vibration along the line for all those in the cell, and so is narrower than they would give wherever soft and stiff ones both take part. A cross-section is for direct capture by many phonons alone, into one final structure, and is the coefficient over √(3kT/m), with the density-of-states mass. It leaves out capture through excited or hydrogen-like states, other vibrations, Auger capture and light, so a real one can be far larger. The carrier is taken to be in its band, though many oxides trap holes by themselves. A host's atom between the sites, with an empty site beside it, has sometimes just swung aside by about 1 Å, with its bonds whole. A small v is a vacancy.", "notes_with_values_in_HSE06_unless_they_name_another_method": ["Some of these results are doubtful; see the notes after them."], "band_gap_eV": {"HSE06": 6.54, "DD-r²SCAN": 8.62, "HISS": 7.81, "r²SCAN": 5.69}, "level_above_valence_band_eV": {"HSE06": 2.45, "DD-r²SCAN": 3.64, "HISS": 3.1, "r²SCAN": 1.83}, "distance_between_the_minima_u½Å": {"HSE06": 1.4, "DD-r²SCAN": 1.44, "HISS": 1.44, "r²SCAN": 1.35}, "longest_move_of_an_atom_Å": {"HSE06": 0.09, "DD-r²SCAN": 0.09, "HISS": 0.09, "r²SCAN": 0.08}, "part_of_each_relaxation_energy_from_ions_beyond_the_cell_eV": 0.42, "states": [{"charge": 1, "net_spin_μB": 3, "structure_in_HSE06": "One C lies on a 6-fold site of O, with 6 Mg at 2.25 Å.", "relaxation_energy_eV": {"HSE06": 1.16, "DD-r²SCAN": 1.27, "HISS": 1.28, "r²SCAN": 1.08}, "phonon_energy_meV": {"HSE06": 56, "DD-r²SCAN": 58, "HISS": 59, "r²SCAN": 56}, "Huang_Rhys_factor": {"HSE06": 18.0, "DD-r²SCAN": 19.0, "HISS": 19.0, "r²SCAN": 17.0}}, {"charge": 0, "net_spin_μB": 2, "structure_in_HSE06": "One C lies on a 6-fold site of O, with 6 Mg at 2.18 Å.", "relaxation_energy_eV": {"HSE06": 1.22, "DD-r²SCAN": 1.31, "HISS": 1.33, "r²SCAN": 1.15}, "phonon_energy_meV": {"HSE06": 59, "DD-r²SCAN": 61, "HISS": 61, "r²SCAN": 59}, "Huang_Rhys_factor": {"HSE06": 18.0, "DD-r²SCAN": 19.0, "HISS": 20.0, "r²SCAN": 17.0}}], "electron_capture": {"reaction": "C_O(+1) + e⁻ → C_O(0)", "centre": "attractive", "energy_released_eV": {"HSE06": 4.09, "DD-r²SCAN": 4.98, "HISS": 4.71, "r²SCAN": 3.87}, "barrier_rests_on_an_extended_curve_in": "HSE06, DD-r²SCAN, HISS and r²SCAN", "Marcus's_barrier_eV": {"HSE06": 1.77, "DD-r²SCAN": "over 2.5", "HISS": 2.23, "r²SCAN": 1.68}, "emitted_light_eV": {"HSE06": 2.87, "DD-r²SCAN": 3.67, "HISS": 3.39, "r²SCAN": 2.71}, "its_width_at_0_K_eV": {"HSE06": 0.67}, "absorbed_light_that_frees_the_carrier_eV": {"HSE06": 5.25, "DD-r²SCAN": 6.25, "HISS": 6.0, "r²SCAN": 4.95}, "doubts_on_the_cross_section": "In HSE06 the capture releases over three times its relaxation energy, where one vibration gives far too little, and other routes usually take over. The coupling along the line is very weak, as it is where symmetry forbids it, so other vibrations, or a band just past the edge, may carry the capture. An attractive centre often captures much faster through its hydrogen-like states.", "direct_multiphonon_cross_section_at_300_K_cm²": {"HSE06": "under 1e-24", "DD-r²SCAN": "under 1e-24", "HISS": "under 1e-24", "r²SCAN": "under 1e-24"}, "in_HSE06": {"coupling_eV_per_u½Å": 0.0005, "coupling_taken_at": "C_O(0)", "Sommerfeld_factor_at_300_K": 9.9}}, "hole_capture": {"reaction": "C_O(0) + h⁺ → C_O(+1)", "centre": "neutral", "energy_released_eV": {"HSE06": 2.45, "DD-r²SCAN": 3.64, "HISS": 3.1, "r²SCAN": 1.83}, "Marcus's_barrier_eV": {"HSE06": 0.34, "DD-r²SCAN": 1.07, "HISS": 0.62, "r²SCAN": 0.11}, "emitted_light_eV": {"HSE06": 1.29, "DD-r²SCAN": 2.37, "HISS": 1.81, "r²SCAN": 0.74}, "its_width_at_0_K_eV": {"HSE06": 0.65, "DD-r²SCAN": 0.69, "HISS": 0.69}, "absorbed_light_that_frees_the_carrier_eV": {"HSE06": 3.67, "DD-r²SCAN": 4.95, "HISS": 4.42, "r²SCAN": 2.98}, "doubts_on_the_cross_section": "The coupling is that of one of several orbitals of nearly the same energy, so the carrier's own may differ.", "direct_multiphonon_cross_section_at_300_K_cm²": {"HSE06": 2e-18, "DD-r²SCAN": 8.8e-24, "HISS": 1.6e-20, "r²SCAN": 1.6e-16}, "its_range_among_the_hybrids_in_decades": 5.4, "in_HSE06": {"coupling_eV_per_u½Å": 0.022, "coupling_taken_at": "C_O(+1)", "Sommerfeld_factor_at_300_K": 1.0, "coefficient_at_300_K_cm³_per_s": 1.6e-11, "cross_section_cm²": {"150 K": 1.5e-18, "450 K": 4e-18}, "its_activation_energy_near_300_K_eV": 0.03}}, "agreement_between_methods": {"the_level_lies": {"in the gap's lower half": "HSE06, DD-r²SCAN, HISS and r²SCAN"}, "the_lower_barrier_on_the_curves_is": {"the hole's": "HSE06, DD-r²SCAN, HISS and r²SCAN"}, "the_electron's_capture_is": {"inverted": "HSE06, DD-r²SCAN, HISS and r²SCAN"}, "the_hole's_capture_is": {"inverted": "HSE06, DD-r²SCAN, HISS and r²SCAN"}, "range_of_λ_among_the_hybrids_as_percent_of_its_mean": 9}, "atoms_in_HSE06": {"orbital_that_takes_the_carrier": "By Löwdin's projections at x = 0.5 and one k-point, which can make like atoms differ, it has 76% on C1 (mostly p), and 1% on the half of the atoms that is furthest from the defect.", "bonds_and_near_distances_that_change_most_Å_from_+1_to_0": ["Mg6–C1 2.252 → 2.179", "Mg5–C1 2.252 → 2.179", "Mg4–C1 2.251 → 2.178", "Mg3–C1 2.251 → 2.178", "Mg1–C1 2.250 → 2.178", "Mg2–C1 2.251 → 2.178"], "columns": "atom | place at x = 0, in Å from the defect's middle | move to x = 1, in Å | moments at x = 0 and 1, in μB | Bader charges likewise", "nearest_atoms": ["C1 | 0.00 0.00 0.00 | 0.00 0.00 0.00 | 1.89 1.22 | -1.07 -1.71"]}, "curves_in_HSE06": {"columns": "x | Q in u½Å | the cell's energy in eV above its own minimum, of C_O(+1) | of C_O(0). Brackets mark a point that the curve leaves out, as one charge's electrons are changing their state there or before it, and a dash one that wasn't obtained.", "points": ["-1.88 | -2.63 | 2.598 | –", "-1.38 | -1.92 | 1.399 | –", "-0.90 | -1.26 | 0.599 | –", "-0.43 | -0.61 | 0.139 | (1.495)", "0.00 | 0.00 | 0.000 | 0.796", "0.25 | 0.35 | 0.046 | 0.451", "0.50 | 0.70 | 0.185 | 0.202", "0.75 | 1.05 | 0.416 | 0.051", "1.00 | 1.40 | 0.740 | 0.000", "1.42 | 1.98 | 1.482 | 0.142", "1.85 | 2.59 | 2.529 | 0.603", "2.29 | 3.20 | (3.847) | 1.404", "2.76 | 3.85 | (5.123) | 2.604"]}, "host_crystal": {"primitive_cell_Å": ["2.1019 -2.1019 0.0000", "-2.1019 0.0000 -2.1019", "2.1019 2.1019 0.0000"], "supercell_matrix": [[1, 4, 5], [-1, -2, 3], [3, -2, -1]], "nearest_image_Å": 12.6, "means_over_directions_in_r²SCAN": {"optical_permittivity": 3.01, "static_permittivity": 9.8, "mean_longitudinal_optical_phonon_meV": 89}, "masses_of_one_band_and_valley_in_HSE06": {"electron": {"density_of_states": 0.36, "harmonic_mean": 0.36}, "hole": {"density_of_states": 2.3, "harmonic_mean": 0.86}}}, "notes_on_the_results": {"notes_with_values_in_HSE06_unless_they_name_another_method": ["In DD-r²SCAN, HISS and r²SCAN the carrier changes its orbital on the defect between the minima. The curves keep to one orbital, so barriers beyond that change are less sure."]}, "run_times": ["HSE06 relaxation and search for lower electronic states in our DFT code, 3 runs (160 atoms): 22 to 45 s each on one H100.", "HSE06 in our DFT code: both charges' relaxations, the points of both curves, and the searches for lower electronic states (160 atoms): 239 s on one H100.", "HSE06 relaxation of the perfect supercell, and band edges in the primitive cell, in our DFT code (160 atoms): 14 s on one H200.", "HSE06 electron–phonon couplings with the band edges in our DFT code (160 atoms): 144 s on one H100.", "DD-r²SCAN in our DFT code: both charges' relaxations, the points of both curves, and the searches for lower electronic states (160 atoms): 297 s on one H100.", "DD-r²SCAN relaxation of the perfect supercell, and band edges in the primitive cell, in our DFT code (160 atoms): 20 s on one H200.", "HISS in our DFT code: both charges' relaxations, the points of both curves, and the searches for lower electronic states (160 atoms): 317 s on one H100.", "HISS relaxation of the perfect supercell, and band edges in the primitive cell, in our DFT code (160 atoms): 35 s on one H200.", "r²SCAN in our DFT code: both charges' relaxations, the points of both curves, and the searches for lower electronic states (160 atoms): 1,647 s on 32 vCPUs (AMD EPYC 9755).", "r²SCAN relaxation of the perfect supercell, and band edges in the primitive cell, in our DFT code (160 atoms): 13 s on 32 vCPUs (AMD EPYC)."]}